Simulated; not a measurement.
{"formula": "TlAlGeS3", "space_group": "P2_1/m", "property": "point defect", "of": {"defect": "Tl vacancy"}, "method": {"name": "HSE06 supercell at one k-point, with the atoms held where r²SCAN left them after a search in PBEsol, and corrected for its size", "program": "VASP 6.6.1, with our DFT code for the band gap and the permittivities, and pydefect 0.10.1 for the correction"}, "notes": ["Charges from +1 to −1 were calculated, in a supercell of 48 atoms whose images lie 10.5 Å apart. There, at one mean-value k-point, away from Γ, VASP relaxed six defect structures with PBEsol, and then, with r²SCAN, the best at each charge that the defect held. A relaxation stops, often at its first step in the second functional, once it is predicted to gain under 4 meV more in the first or 8 meV in the second, and that gain is counted. One that runs out of steps may have up to 50 meV left. The size correction (after Kumagai and Oba) uses a static permittivity of 14 to 29 by axis.", "A shallow level's depth isn't the hybrid's own, since the model takes its mass and permittivity from the study in r²SCAN.", "The remaining notes are on the crystal's structure and ground state.", "With spin–orbit coupling a gap in r²SCAN is usually too narrow, so it needn't be nearer the real one than the gap without."], "caution": "Some of these results are doubtful; see the notes after them.", "structure": {"cell": {"a": 8.073, "b": 3.593, "c": 10.081, "beta": 110.19}, "sites": [["Tl", "2e", 0.2228, 0.25, 0.2556], ["Al", "2e", 0.6257, 0.25, 0.1481], ["Ge", "2e", 0.1456, 0.25, 0.5592], ["S", "2e", 0.152, 0.25, 0.7917], ["S", "2e", 0.5937, 0.25, 0.9055], ["S", "2e", 0.6422, 0.25, 0.3962]], "relaxed_in": "r²SCAN", "starting_structure": "a calculated one from the Open Quantum Materials Database"}, "values": {"host_band_gap_eV": 1.11, "stable_charges": [0, -1], "transition_levels": [{"charges": "0/-1", "above_valence_band_eV": 0.01, "below_conduction_band_eV": 1.1, "kind": "shallow acceptor"}]}, "ground_state": {"method": "r²SCAN", "program": "our DFT code", "energy_above_hull_meV_per_atom": 59, "magnetic_order": "none"}, "notes_on_the_results": {"notes": ["VASP then ran HSE06 on two of the defect's structures and on the perfect cell, with the atoms held. Those are the states that were stable in r²SCAN or might become so, and the hybrid hasn't tested any other charge. The valence-band top is the perfect cell's highest level, moved by r²SCAN's step from its k-point to the true top, and the gap of 1.1 eV is HSE06's by our DFT code. These values leave out spin–orbit coupling, which narrows the ground state's gap by 0.20 eV.", "As the Fermi level rises through the gap, the defect's charge goes from 0 to −1. (0/−1) is shallow: no deeper state of its hole was found, and a hydrogen-like model with a calculated band mass of 0.47 free-electron masses binds it by roughly 0.014 eV. No positive state was found to be stable in the gap.", "Counting from the valence-band top, the study from r²SCAN's energies, in the same gap, has (0/−1) shallow, about 0.014 eV from the valence-band top by a hydrogen-like model.", "At a charge of −1, its 7 nearest S (at first 3.12 to 3.75 Å away) move by under 0.05 Å on average, its nearest Ge (at first 3.33 Å away) moves about 0.05 Å inwards, its 2 nearest Tl (at first 3.59 Å away) move about 0.25 Å inwards, and its nearest Al (at first 3.77 Å away) moves by under 0.05 Å on average.", "In HSE06 some of the charge is in a band at a charge of 0, so that state is left out.", "These further numbers aren't settled. A state at a charge of 0 isn't counted, since some of the charge is in a band. If it is counted, then by HSE06's own states, at 0 and −1, (0/−1) lies 0.12 eV above the valence-band top. The energy of so spread a hole depends on the cell. At its one k-point, the perfect crystal's highest filled level lies 0.17 eV below the valence-band top, and the hole gains up to 0.12 eV by exchange with itself.", "The remaining notes are on the crystal's structure and ground state.", "Without spin–orbit coupling, a narrow gap in r²SCAN of a compound of Sb, Te, Hg or Tl can be too wide as well as too narrow."], "on_the_method": {"known_error": "This sort of defect wasn't checked systematically, but donors' levels deeper than 0.1 eV were 0.3 eV from measured ones on average, and anion vacancies' 0.5 eV."}}, "run_times": {"this_property": ["Our DFT code, r²SCAN single point, 2 runs (12 atoms): 10 s (40 k-points) and 19 s (144 k-points) on 4 vCPUs (Intel Xeon).", "Our DFT code, HSE06 single point with band energies (12 atoms, 70 k-points, bands at 5 k-points): 5.9 min on 16 vCPUs (Intel Xeon).", "Our DFT code, r²SCAN single point with band energies (12 atoms, 70 k-points, bands at 4 k-points): 11 s on 4 vCPUs (Intel Xeon).", "Our DFT code, r²SCAN DFPT Γ-point phonons, permittivity and Born charges with their ground state (12 atoms, 72 k-points, further k-points of its own for the field's response): 58 s on 16 vCPUs (AMD EPYC).", "Our DFT code, r²SCAN DFPT Γ-point phonons with their ground state (12 atoms, 336 k-points): 74 s on 16 vCPUs (Intel Xeon).", "pydefect, finite-size charge corrections, 6 runs: 2 s each on 4 vCPUs, summing to 12 s.", "Its runs, timed or not, include those on the perfect crystal, and the semilocal search for the defect's structures."]}}